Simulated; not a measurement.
{"formula": "In3GaP4", "space_group": "P-43m", "property": "self-trapping of a carrier as a small polaron", "of": {"carrier": "electron"}, "method": {"name": "r²SCAN supercell at one k-point, searched from several distortions in PBEsol, with the carrier's self-interaction avoided by taking its energy from an orbital of the distorted, neutral cell and its forces from a run with a twentieth of it", "program": "VASP 6.6.1, with our DFT code for the permittivities", "known_error": "In 34 cases in oxides and halides, of which only three were free holes, it agreed with measurement on whether a carrier traps itself."}, "notes": ["A starting distortion around a single atom was calculated for In and Ga, and for no other element.", "The remaining notes are on the crystal's structure and ground state.", "The gap in r²SCAN is typically 20 to 30% too narrow, by our tests."], "structure": {"cell": {"a": 5.792}, "sites": [["In", "3c", 0, 0.5, 0.5], ["Ga", "1a", 0, 0, 0], ["P", "4e", 0.2388, 0.2388, 0.2388]], "relaxed_in": "r²SCAN", "starting_structure": "a calculated one from the Alexandria database"}, "values": {"trapping_energy_eV": 0.0}, "ground_state": {"method": "r²SCAN", "program": "our DFT code", "energy_above_hull_meV_per_atom": 19, "magnetic_order": "none"}, "notes_on_the_results": {"notes": ["The supercell has 48 atoms, and its images lie 10.0 Å apart. In that cell, at one mean-value k-point, away from Γ, VASP relaxed three starting distortions with PBEsol, in which none bound the electron, and then the likeliest of them with r²SCAN. In r²SCAN, at that k-point, the undistorted cell's lowest empty orbital is 45% on Ga, 37% on P and 18% on In, counting only what lies within spheres about the atoms, which would miss much of it if it is s-like.", "No self-trapped electron was found. From the likeliest starting structure it spread too far to count as localised in both functionals, even when the forces that it exerts on the atoms were artificially increased. So the trapping energy is given as 0. A large polaron, wider than the cell, isn't ruled out."]}, "run_times": {"this_property": ["Our DFT code, r²SCAN single point (8 atoms, 54 k-points): 4 s on 4 vCPUs (Intel Xeon 6975P-C).", "Our DFT code, r²SCAN DFPT Γ-point phonons, permittivity and Born charges with their ground state (8 atoms, 108 k-points, 500-point k-mesh for the density and further k-points of its own for the field's response): 28 s on 16 vCPUs (AMD EPYC)."]}}